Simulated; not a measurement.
{"formula": "CaRu2As2", "space_group": "I4/mmm", "property": "Bader charges", "method": {"name": "r²SCAN, with Bader's analysis of the density", "program": "our DFT code", "known_error": "In our tests on over 100 crystals, our DFT code's and VASP's mean charges of an element differed by 0.01 e in the median, and by about 0.3 e at most, in perchlorates, where our DFT code's match a calculation with all the electrons."}, "notes": ["A Bader charge is not an oxidation state: in a salt it's usually smaller, and in an alloy it also counts how the atoms share the space.", "Our own script averages the atoms' charges, and gives any maximum of the density on a bond between two like atoms of a non-metal or metalloid to those atoms.", "Electrons between the atoms, as in an electride, count as an atom's unless the density has a maximum there."], "structure": {"cell": {"a": 4.179, "c": 10.366}, "sites": [["Ca", "2a", 0, 0, 0], ["Ru", "4d", 0, 0.5, 0.25], ["As", "4e", 0, 0, 0.3664]], "relaxed_in": "r²SCAN", "starting_structure": "a calculated one from the Materials Project"}, "values": {"mean_charges_e": {"Ca": 1.44, "Ru": -0.33, "As": -0.39}, "mean_basin_volumes_Å3": {"Ca": 13.7, "Ru": 18.7, "As": 19.7}}, "ground_state": {"method": "r²SCAN", "program": "our DFT code", "energy_above_hull_meV_per_atom": 0, "magnetic_order": "none"}, "run_times": {"this_property": ["Our DFT code, r²SCAN single point with Bader charges (5 atoms, 972 k-points): 11 s on 4 vCPUs (AMD EPYC)."]}}